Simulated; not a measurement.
{"formula": "AuGeAs", "space_group": "C2", "property": "point defect", "of": {"defect": "Sn on As's site"}, "method": {"name": "HSE06 supercell at one k-point, with the atoms held where r²SCAN left them after a search in PBEsol, and corrected for its size", "program": "VASP 6.6.1, with our DFT code for the band gap and the permittivities, and pydefect 0.10.1 for the correction"}, "notes": ["Charges from +1 to −3 were calculated, in a supercell of 48 atoms whose images lie 9.8 Å apart. There, at one mean-value k-point, away from Γ, VASP relaxed 15 defect structures with PBEsol, and then, with r²SCAN, the best at each charge that the defect held. A relaxation stops, often at its first step in the second functional, once it is predicted to gain under 4 meV more in the first or 8 meV in the second, and that gain is counted. One that runs out of steps may have up to 50 meV left. The size correction (after Kumagai and Oba) uses a static permittivity of 16 to 35 by axis.", "Only the nearest neighbours are listed, so longer bonds may be left out.", "A shallow level's depth isn't the hybrid's own, since the model takes its mass and permittivity from the study in r²SCAN."], "caution": "Some of these results are doubtful; see the notes after them.", "structure": {"cell": {"a": 7.51, "b": 6.267, "c": 6.338, "beta": 118.85}, "sites": [["Au", "4c", 0.2486, 0, 0.2468], ["Ge", "4c", 0.1858, 0.3693, 0.0791], ["As", "4c", 0.1853, 0.1255, 0.5851]], "relaxed_in": "r²SCAN", "starting_structure": "a calculated one from the Materials Project"}, "values": {"host_band_gap_eV": 0.45, "stable_charges": [0, -1], "transition_levels": [{"charges": "0/-1", "above_valence_band_eV": 0.0, "below_conduction_band_eV": 0.45, "kind": "shallow acceptor"}]}, "ground_state": {"method": "r²SCAN", "program": "our DFT code", "energy_above_hull_meV_per_atom": 36, "magnetic_order": "none"}, "notes_on_the_results": {"notes": ["VASP then ran HSE06 on two of the defect's structures and on the perfect cell, with the atoms held. Those are the states that were stable in r²SCAN or might become so, and the hybrid hasn't tested any other charge. The valence-band top is the perfect cell's highest level, moved by r²SCAN's step from its k-point to the true top, and the gap of 0.5 eV is HSE06's by our DFT code. These values leave out spin–orbit coupling, which hardly changes the ground state's gap.", "As the Fermi level rises through the gap, the defect's charge goes from 0 to −1. (0/−1) is shallow: no deeper state of its hole was found, and a hydrogen-like model with a calculated band mass of 0.21 free-electron masses binds it by under 0.01 eV. No positive state was found to be stable in the gap.", "Counting from the valence-band top, the study from r²SCAN's energies, in the same gap, has (0/−1) shallow, under 0.01 eV from the valence-band top by a hydrogen-like model.", "At a charge of −1, it has 1 Ge at 2.58 Å, 2 Au at 2.63 Å and 1 As at 2.66 Å, where As had 1 As at 2.45 Å, 1 Ge at 2.46 Å and 2 Au at 2.53 Å.", "In HSE06 some of the charge is in a band at a charge of 0, so that state is left out.", "These further numbers aren't settled. A state at a charge of 0 isn't counted, since some of the charge is in a band. If it is counted, then by HSE06's own states, at 0 and −1, (0/−1) lies 0.16 eV above the valence-band top. The energy of so spread a hole depends on the cell. At its one k-point, the perfect crystal's highest filled level lies 0.19 eV below the valence-band top, and the hole gains up to 0.13 eV by exchange with itself.", "The remaining notes are on the crystal's structure and ground state.", "The crystal lies 36 meV per atom above another structure of this formula, one from our own calculations in space group Cc.", "In r²SCAN, a gap as narrow as this crystal's is often half the real one, or less."], "on_the_method": {"known_error": "Only two deep acceptors' levels were checked, which were 0.06 and 0.13 eV deeper than measured."}}, "run_times": {"this_property": ["Our DFT code, r²SCAN single point (6 atoms, 75 k-points): 8 s on 4 vCPUs (AMD EPYC).", "Our DFT code, HSE06 single point with band energies, 4 runs (6 atoms, 147 k-points): from 3.0 min (bands at 9 k-points) to 5.5 min (bands at 17 k-points) on 16 vCPUs (AMD EPYC), summing to 18 min.", "Our DFT code, r²SCAN single point with band energies (6 atoms, 144 k-points, bands at 4 k-points): 12 s on 4 vCPUs (AMD EPYC).", "Our DFT code, r²SCAN DFPT Γ-point phonons, permittivity and Born charges with their ground state (6 atoms, 300 k-points, 1,690-point k-mesh for the density and further k-points of its own for the field's response): 3.8 min on 16 vCPUs (AMD EPYC).", "pydefect, finite-size charge corrections, 15 runs: 2 to 3 s each on 4 vCPUs, summing to 31 s.", "Its runs, timed or not, include those on the perfect crystal, and the semilocal search for the defect's structures."]}}